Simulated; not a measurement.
{"formula": "Rh14IrPt", "space_group": "Amm2", "property": "Bader charges", "method": {"name": "r²SCAN, with Bader's analysis of the density", "program": "our DFT code", "known_error": "In our tests on over 100 crystals, our DFT code's and VASP's mean charges of an element differed by 0.01 e in the median, and by about 0.3 e at most, in perchlorates, where our DFT code's match a calculation with all the electrons."}, "notes": ["Sites are numbered by element in the order of the structure's list, and are given only where an element's atoms differ by 0.05 e or more.", "A Bader charge is not an oxidation state: in a salt it's usually smaller, and in an alloy it also counts how the atoms share the space.", "Our own script averages the atoms' charges, and gives any maximum of the density on a bond between two like atoms of a non-metal or metalloid to those atoms.", "Electrons between the atoms, as in an electride, count as an atom's unless the density has a maximum there.", "The values leave out spin–orbit coupling."], "values": {"mean_charges_e": {"Rh": 0.03, "Ir": -0.12, "Pt": -0.29}, "charges_of_unlike_sites_e": {"Rh1": 0.0, "Rh2": -0.03, "Rh3": 0.04, "Rh4": 0.03, "Rh5": 0.0, "Rh6": 0.06, "Rh7": 0.05}, "mean_basin_volumes_Å3": {"Rh": 13.7, "Ir": 15.2, "Pt": 15.4}}, "structure": {"cell": {"a": 8.811, "b": 5.392, "c": 9.34}, "sites": [["Rh", "2a", 0, 0, 0], ["Rh", "2a", 0, 0, 0.5001], ["Rh", "4c", 0.2463, 0, 0.1658], ["Rh", "4c", 0.2502, 0, 0.6672], ["Rh", "4d", 0, 0.2498, 0.7499], ["Rh", "4e", 0.5, 0.2496, 0.5833], ["Rh", "8f", 0.2482, 0.2478, 0.9169], ["Ir", "2b", 0.5, 0, 0.8334], ["Pt", "2b", 0.5, 0, 0.3334]], "relaxed_in": "r²SCAN", "starting_structure": "a calculated one from the Alexandria database"}, "ground_state": {"method": "r²SCAN", "program": "our DFT code", "energy_above_hull_meV_per_atom": 33, "magnetic_order": "none"}, "run_times": {"this_property": ["Our DFT code, r²SCAN single point with Bader charges (16 atoms, 1,080 k-points): 1.9 min on 16 vCPUs (Intel Xeon)."]}}